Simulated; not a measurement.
{"formula": "Y2V2O7", "space_group": "P-1", "property": "magnetic ordering temperature, exchange couplings and magnons", "method": {"name": "r²SCAN linear response, with a classical Monte Carlo", "program": "The DFT code and UppASD 6.0.2"}, "notes": ["These values belong to the calculated collinear order, which may well not be the real one, and another order would have others.", "The spins are turned slightly, with all the electrons free to relax, and the energy is mapped on E = −Σ J e·e over pairs of unit vectors, so a positive J favours parallel spins.", "The response leaves out the U with which the crystal was relaxed.", "The Curie–Weiss temperature is much rougher than an ordering temperature, and can have the wrong sign where couplings compete.", "A coupling's neighbours are the number of such pairs that an atom of its first site has, on average.", "An element's sites are numbered as they come in the structure.", "The remaining notes are on the crystal's structure and ground state.", "In our tests on oxides, the gap in r²SCAN with a U missed measured ones by 0.5 eV on average, and was about as often too wide as too narrow.", "r²SCAN+U can choose the wrong magnetic order, or give one to a crystal that really has none.", "With a U, an order of the d orbitals can distort a crystal far more than it really does."], "caution": "Some of these results are doubtful; see the notes after them.", "structure": {"cell": {"a": 5.787, "b": 7.261, "c": 8.158, "alpha": 82.98, "beta": 81.17, "gamma": 71.27}, "sites": [["Y", "2i", 0.1805, 0.3525, 0.3456], ["Y", "2i", 0.2016, 0.8407, 0.8437], ["V", "2i", 0.2325, 0.8354, 0.4417], ["V", "2i", 0.2865, 0.3072, 0.8994], ["O", "2i", 0.0521, 0.0851, 0.3514], ["O", "2i", 0.0947, 0.6436, 0.4252], ["O", "2i", 0.1118, 0.1436, 0.9347], ["O", "2i", 0.1259, 0.5468, 0.835], ["O", "2i", 0.4163, 0.3035, 0.08], ["O", "2i", 0.4439, 0.7974, 0.6032], ["O", "2i", 0.483, 0.7788, 0.2488]], "relaxed_in": "r²SCAN+U (U = 1 eV on V)", "starting_structure": "a calculated one from the Materials Project"}, "values": {"curie_temperature_K": null, "mean_field_temperature_K": 316, "curie_weiss_temperature_K": 89, "model_keeps_the_order": true, "magnon_bandwidth_meV": 846, "spin_wave_stiffness_meV_Å2": 31, "exchange_stiffness_pJ_per_m": 0.16, "mean_spins_with_what_they_induce_μB": {"V1": 1.79, "V2": 0.21}, "chief_couplings": [{"pair": "V1–V1", "distance_Å": 3.08, "neighbours": 1, "J_meV": 5.9}, {"pair": "V1–V2", "distance_Å": 3.61, "neighbours": 1, "J_meV": 77.2}, {"pair": "V1–V2", "distance_Å": 5.89, "neighbours": 1, "J_meV": 0.8}, {"pair": "V1–V2", "distance_Å": 7.37, "neighbours": 1, "J_meV": 0.27}, {"pair": "V2–V2", "distance_Å": 3.88, "neighbours": 1, "J_meV": 0.09}]}, "ground_state": {"method": "r²SCAN+U", "program": "dft", "energy_above_hull_meV_per_atom": 79, "magnetic_order": "ferromagnetic", "kind_of_order_is_decided_in_this_method": false}, "notes_on_the_results": {"notes": ["In this calculation it is an insulator.", "All of one atom's couplings add up to: V1 +83.7, V2 +79.5 meV. The model fades them out between 7 and 14 Å, and each sum is of the faded ones, though the chief couplings are given whole.", "In the model this order is stable against every small turn, so no spiral, canting or other order lies lower.", "In a classical Monte Carlo (UppASD) it orders at 15 K, against 316 K in mean field. Many other orders have almost the same energy, and the order in which the simulated sample began may only be frozen in, so the Monte Carlo's figure is an upper bound.", "The magnons are from linear spin-wave theory without anisotropy. Their stiffness is the geometric mean of three principal values that run from 18 to 59 meV Å².", "The response is on a k-mesh of 50 points, with a smearing of 0.05 eV.", "With the same couplings, quantum spins that all had one S would have mean-field and Curie–Weiss temperatures (S + 1)/S times as large as these classical ones. But the model's moments differ in size, and if the real spins do too, no such factor holds.", "The remaining notes are on the crystal's structure and ground state.", "The crystal's relaxation began in space group C2/m with 11 atoms in the primitive cell, and didn't keep that symmetry.", "Another structure of this formula, one from the Materials Project in space group Fd-3m, lies 39 meV per atom below the crystal.", "The magnetic order is undecided, since an order that lay near or below parallel spins in rougher runs has no final run on this structure."]}, "run_times": {"this_property": ["r²SCAN single point (44 atoms, 30 k-points, spin-polarised, light settings): 76 s on 16 vCPUs (AMD EPYC).", "r²SCAN single point with exchange couplings (44 atoms, 50 k-points, spin-polarised): 8.1 min on 16 vCPUs (Intel Xeon).", "UppASD, classical Heisenberg Monte Carlo temperature scan with the model's ground state and spin waves (8 spins and 556 couplings per cell, supercells of some thousands of spins): 2.9 min on 2 vCPUs (AMD EPYC).", "Together these used 2.6 vCPU-hours."]}}